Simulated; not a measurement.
{"formula": "YCuO2", "space_group": "P6_3/mmc", "property": "phonon spectrum", "method": {"name": "harmonic phonons by finite displacements in r²SCAN", "program": "The DFT code for the forces and phonopy 4.13 for the interpolation, with our own scripts for the force constants and sums", "known_error": "In our tests of r²SCAN on insulators without moments, the highest optical frequency at Γ, without any longitudinal shift, was typically 1.3% from the measured one (91 crystals) and the entropy at 298 K 1.2% (62), with nine in ten within about 6 and 4%, but one soft polar mode was 30% too low."}, "notes": ["The force constants are from frozen waves at 8 distinct wavevectors, on a superlattice that is at least 14 Å across.", "The LO–TO splitting is from Born charges and ε∞ found by perturbation theory with r²SCAN.", "The sums over the modes are given whether or not the crystal survives to each temperature, and leave out anharmonicity and thermal expansion.", "An instability between the calculated wavevectors could be missed, as could a weak one to a uniform strain.", "The Debye temperature is that of a Debye spectrum with the same mean frequency, and can lie far from the usual one, which rests on the sound waves.", "The dispersion's lines are in the reciprocal axes of the conventional cell, and run from Γ up to the wave that doubles the primitive cell. A point with * is interpolated, which is least sure for the lowest branches, and can make a real mode imaginary. At ζ = 0 the longitudinal modes have their shift for that direction.", "The remaining notes are on the crystal's structure and ground state.", "r²SCAN binds monovalent Cu in oxides too weakly against divalent Cu and the metal, by about 0.1 eV for each Cu atom in our test against measurement. So it makes Cu₂O unstable against CuO and Cu, though the real one is stable.", "r²SCAN puts Cu's and Ag's filled d levels too high, so such a compound's gap is typically 0.8 to 1.5 eV too narrow, and can close."], "values": {"has_imaginary_modes": false, "highest_frequency_cm-1": 733, "optical_frequencies_at_gamma_cm-1": [38, 38, 110, 110, 128, 128, 192, 215, 250, 299, 299, 329, 329, 372, 372, 394, 394, 622, 675, 680, 733], "frequencies_at_zone_boundary_cm-1": {"A": [24, 24, 24, 24, 109, 109, 120, 120, 120, 120, 269, 269, 312, 312, 312, 312, 385, 385, 385, 385, 677, 677, 730, 730], "M": [55, 74, 75, 94, 98, 102, 146, 153, 180, 189, 286, 291, 336, 336, 341, 360, 361, 368, 456, 468, 609, 615, 648, 652], "L": [59, 59, 95, 95, 96, 96, 150, 150, 185, 185, 287, 287, 338, 338, 348, 348, 364, 364, 463, 463, 612, 612, 650, 650]}, "dispersion_cm-1": {"(ζ, 0, 0)": {"ζ = 0": [0, 0, 0, 38, 38, 110, 110, 128, 136, 192, 215, 250, 299, 299, 329, 372, 372, 394, 394, 478, 622, 675, 680, 733], "ζ = 1/8*": [24, 46, 68, 74, 99, 103, 108, 129, 148, 181, 215, 242, 304, 333, 351, 366, 368, 387, 391, 478, 624, 648, 671, 721], "ζ = 1/4": [47, 77, 85, 90, 105, 109, 136, 151, 158, 206, 220, 233, 313, 341, 349, 361, 371, 384, 421, 478, 615, 631, 651, 696], "ζ = 3/8*": [65, 67, 81, 90, 101, 117, 136, 148, 176, 199, 264, 272, 324, 338, 350, 352, 360, 377, 451, 473, 605, 628, 639, 669], "ζ = 1/2": [55, 74, 75, 94, 98, 102, 146, 153, 180, 189, 286, 291, 336, 336, 341, 360, 361, 368, 456, 468, 609, 615, 648, 652]}, "(ζ, ζ, 0)": {"ζ = 0": [0, 0, 0, 38, 38, 110, 110, 128, 136, 192, 215, 250, 299, 299, 329, 372, 372, 394, 394, 478, 622, 675, 680, 733], "ζ = 1/6*": [54, 80, 86, 88, 102, 133, 135, 154, 164, 214, 219, 238, 317, 345, 346, 361, 366, 385, 431, 475, 609, 633, 643, 687], "ζ = 1/4": [58, 73, 82, 88, 94, 107, 175, 176, 195, 205, 260, 265, 313, 340, 348, 358, 367, 380, 456, 474, 604, 617, 641, 658], "ζ = 1/3*": [50, 78, 84, 84, 86, 99, 177, 177, 243, 243, 246, 246, 304, 334, 355, 355, 375, 375, 464, 478, 606, 606, 645, 645], "ζ = 1/2": [55, 74, 75, 94, 98, 102, 146, 153, 180, 189, 286, 291, 336, 336, 341, 360, 361, 368, 456, 468, 609, 615, 648, 652]}, "(0, 0, ζ)": {"ζ = 0": [0, 0, 0, 38, 38, 110, 110, 128, 128, 192, 215, 291, 299, 299, 329, 329, 372, 372, 394, 394, 675, 680, 726, 733], "ζ = 1/8*": [6, 6, 28, 37, 37, 111, 111, 127, 127, 179, 226, 290, 300, 300, 328, 328, 373, 373, 394, 394, 675, 679, 726, 733], "ζ = 1/4*": [12, 12, 34, 34, 55, 113, 113, 126, 126, 158, 242, 286, 303, 303, 323, 323, 377, 377, 392, 392, 675, 679, 727, 732], "ζ = 3/8*": [18, 18, 30, 30, 83, 116, 116, 123, 123, 134, 256, 278, 307, 307, 318, 318, 381, 381, 389, 389, 676, 678, 728, 731], "ζ = 1/2": [24, 24, 24, 24, 109, 109, 120, 120, 120, 120, 269, 269, 312, 312, 312, 312, 385, 385, 385, 385, 677, 677, 730, 730]}}, "density_of_states": {"bin_width_cm-1": 40, "percent_of_modes": [0, 9, 15, 7, 8, 4, 5, 3, 13, 10, 1, 7, 0, 0, 0, 8, 7, 2, 0]}, "mean_frequency_cm-1": 303, "mean_frequency_by_element_cm-1": {"Y": 181, "Cu": 160, "O": 435}, "debye_temperature_of_the_mean_frequency_K": 581, "widest_gap_cm-1": 126, "branch_groups": [{"branches": 12, "range_cm-1": [0, 291], "kinetic_energy_percent": {"Y": 46, "Cu": 46}}, {"branches": 8, "range_cm-1": [299, 478], "kinetic_energy_percent": {"O": 92}}, {"branches": 4, "range_cm-1": [604, 733], "kinetic_energy_percent": {"O": 89, "Cu": 11}}], "zero_point_energy_meV_per_atom": 56.3, "vibrational_free_energy_meV_per_atom": {"50 K": 56, "100 K": 53, "200 K": 40, "298 K": 19, "600 K": -83, "1000 K": -276}, "vibrational_entropy_J_per_K_mol_atoms": {"50 K": 2.5, "100 K": 7.6, "200 K": 16.9, "298 K": 24.4, "600 K": 39.9, "1000 K": 52.1}, "isochoric_heat_capacity_J_per_K_mol_atoms": {"50 K": 4.9, "100 K": 10.1, "200 K": 16.9, "298 K": 20.2, "600 K": 23.5, "1000 K": 24.4}, "isochoric_specific_heat_at_298_K_J_per_g_K": 0.439, "mean_on_site_force_constant_N_per_m": {"Y": 218, "Cu": 183, "O": 201}, "rms_displacement_along_one_axis_at_298_K_Å": {"Y": 0.083, "Cu": 0.114, "O": 0.085}, "rms_displacement_along_one_axis_at_0_K_Å": {"Y": 0.038, "Cu": 0.05, "O": 0.055}, "rms_displacement_by_axis_at_298_K_Å": {"Y": {"c": 0.107, "perpendicular to c": 0.067}, "Cu": {"c": 0.074, "perpendicular to c": 0.129}, "O": {"c": 0.079, "perpendicular to c": 0.089}}}, "structure": {"cell": {"a": 3.533, "c": 11.329}, "sites": [["Y", "2a", 0, 0, 0], ["Cu", "2c", "1/3", "2/3", 0.25], ["O", "4f", "1/3", "2/3", 0.0904]], "relaxed_in": "r²SCAN", "starting_structure": "a calculated one from the Materials Project"}, "ground_state": {"method": "r²SCAN", "program": "dft", "energy_above_hull_meV_per_atom": 20, "magnetic_order": "none"}, "notes_on_the_results": {"notes": ["The optical frequencies at Γ are without the shift of the longitudinal modes, which takes none above the highest.", "The zone's boundary is listed only where a wave doubles the cell. The softest mode there has 58% of its kinetic energy on Y, 22% on Cu and 20% on O, and moves the atoms mostly perpendicular to c."]}, "run_times": {"this_property": ["r²SCAN single point, 7 runs (8 atoms, 256 k-points): 5 to 22 s each on 4 vCPUs (AMD EPYC), summing to 2.0 min.", "r²SCAN single point, 26 runs: from 13 s (16 atoms, 128 k-points) to 64 s (32 atoms, 64 k-points) on 16 vCPUs (AMD EPYC), summing to 10 min.", "r²SCAN DFPT permittivity and Born charges with their ground state (8 atoms, 98 k-points, further k-points of its own for the field's response): 11 s on 4 vCPUs (AMD EPYC).", "phonopy, phonon spectrum and thermal properties from given force constants (8 atoms): 2 s on 4 vCPUs (Intel Xeon).", "phonopy, phonon density of states from given force constants (8 atoms): 2 s on 4 vCPUs (AMD EPYC).", "phonopy, phonon dispersion from given force constants (8 atoms): 2 s on 4 vCPUs (AMD EPYC).", "Together these used 2.9 vCPU-hours."]}}